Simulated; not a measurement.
{"formula": "La4Ir2Zn", "space_group": "Cm", "property": "relaxed structure and formation energy", "method": {"name": "r²SCAN", "program": "our DFT code", "known_error": "On alloys and other crystals with few anions or none in our tests, it missed measured formation enthalpies by 0.05 eV per atom and volumes by 1.5% on average. Its competing phases and elements may have used any of our builds. Put on one zero, their energies agreed within 0.13 meV per atom in nine of ten, but about one magnetic run in fifty ended in another state."}, "notes": ["A learned potential took the relaxation's first steps, and DFT finished it. No distortion of lower symmetry was looked for, except any that an order of spins or orbitals brings, so the crystal may be unstable against one.", "The values with spin–orbit coupling rest on a further run, with no atom moved. All the others leave it out. In our tests on six compounds, our DFT code and VASP differed by 0.01 eV per atom on average in the coupling's effect on the formation energy.", "The hull is built from a list of measured and predicted phases of these elements, in the same method. Most of those were relaxed by a learned potential and then loosely by DFT, which in a few left the potential's cell as it was.", "In our tests the cohesive energies of 22 transition metals missed by 0.4 eV per atom on average, and a compound carries its elements' errors in proportion.", "The states at the Fermi level are averaged over about 0.1 eV.", "A label such as La1 counts that element's sites, in the structure's order.", "The formation energy is relative to double hcp La, fcc Ir and hcp Zn.", "Our list of phases has no other structure of this formula, so none was compared."], "structure": {"cell": {"a": 12.087, "b": 9.031, "c": 7.875, "beta": 110.2}, "sites": [["La", "2a", 0, 0, 0], ["La", "2a", 0.003, 0, 0.5269], ["La", "2a", 0.4819, 0, 0.9905], ["La", "2a", 0.4994, 0, 0.5339], ["La", "4b", 0.2218, 0.2335, 0.8767], ["La", "4b", 0.2425, 0.2251, 0.3877], ["Ir", "2a", 0.2642, 0, 0.6504], ["Ir", "2a", 0.278, 0, 0.1557], ["Ir", "4b", 0.4533, 0.2575, 0.7378], ["Zn", "2a", 0.779, 0, 0.1625], ["Zn", "2a", 0.7863, 0, 0.6493]], "relaxed_in": "r²SCAN", "before_relaxation": {"source": "a calculated one from the Alexandria database", "space_group": "Cm", "cell": {"a": 12.05, "b": 9.093, "c": 7.893, "beta": 110.19}, "sites": [["La", "2a", 0, 0, 0], ["La", "2a", 0.0004, 0, 0.5234], ["La", "2a", 0.4801, 0, 0.9891], ["La", "2a", 0.4947, 0, 0.528], ["La", "4b", 0.2187, 0.2336, 0.873], ["La", "4b", 0.2364, 0.2266, 0.3837], ["Ir", "2a", 0.2626, 0, 0.6475], ["Ir", "2a", 0.2762, 0, 0.153], ["Ir", "4b", 0.4498, 0.2577, 0.7346], ["Zn", "2a", 0.7759, 0, 0.1574], ["Zn", "2a", 0.783, 0, 0.6492]]}}, "values": {"formation_energy_eV_per_atom": -0.598, "energy_above_hull_meV_per_atom": 51, "cohesive_energy_eV_per_atom": 5.09, "band_gap_eV": 0.0, "states_at_fermi_level_per_eV_per_atom": 0.74, "unenhanced_sommerfeld_coefficient_mJ_per_K2_per_mol_of_atoms": 1.74, "density_g_per_cm3": 8.28, "volume_Å3_per_atom": 28.81, "magnetic_order": "none", "formation_energy_with_spin_orbit_eV_per_atom": -0.582, "band_gap_with_spin_orbit_eV": 0.0, "states_at_fermi_level_with_spin_orbit_per_eV_per_atom": 0.74, "dimensions_of_bonding": 3, "is_polar": true, "nearest_neighbours_Å": {"La–Ir": 2.85, "Ir–Zn": 2.9, "La–Zn": 3.06}, "neighbours": {"La1": "3 Ir (2 at 2.93 and 1 at 3.15 Å), 2 Zn at 3.06 and 3.34 Å and 7 La at 3.74 to 3.98 Å", "La2 and La6": "3 Ir at 2.85 to 3.05 Å, 2 Zn at 3.09 to 3.19 Å and 7 La at 3.55 to 4.07 Å", "La3": "4 Ir (2 at 3.00, 1 at 3.04 and 1 at 3.16 Å), 1 Zn at 3.37 Å and 3 La (2 at 3.63 and 1 at 3.67 Å)", "La4": "4 Ir (2 at 2.99, 1 at 3.24 and 1 at 3.27 Å), 1 Zn at 3.27 Å and 5 La (2 at 3.55, 1 at 3.67 and 2 at 3.91 Å)", "La5": "4 Ir at 2.92 to 3.34 Å, 2 Zn at 3.20 and 3.25 Å and 7 La at 3.63 to 3.97 Å", "Ir1": "7 La at 2.85 to 3.27 Å and 2 Ir at 3.17 Å", "Ir2": "7 La at 2.86 to 3.24 Å", "Ir3": "1 Zn at 2.90 Å, 7 La at 2.93 to 3.34 Å and 1 Ir at 3.17 Å", "Zn1": "7 La at 3.17 to 3.37 Å", "Zn2": "2 Ir at 2.90 Å and 7 La at 3.06 to 3.27 Å"}, "shortest_distances_of_other_pairs_Å": {"Zn–Zn": 3.8}, "lowest_mixture_of_other_formulas": [{"formula": "La5Ir3", "space_group": "P4/ncc", "share_of_atoms": 0.571, "formation_energy_eV_per_atom": -0.729, "structure_is_from": "the Materials Project"}, {"formula": "La2Ir", "space_group": "Pnma", "share_of_atoms": 0.214, "formation_energy_eV_per_atom": -0.685, "structure_is_from": "Alexandria"}, {"formula": "LaZn2", "space_group": "Imma", "share_of_atoms": 0.214, "formation_energy_eV_per_atom": -0.4, "structure_is_from": "the Materials Project"}], "energy_above_that_mixture_meV_per_atom": 51}, "notes_on_the_results": {"notes": ["No lower state came from starting with parallel spins."]}, "run_times": {"relaxation_and_ground_state": ["The learned potential PET-MAD, first guess at the structure, which DFT may not use (14 atoms): 14 s on 4 vCPUs (AMD EPYC).", "Our DFT code, r²SCAN single point (14 atoms, 24 k-points, spin-polarised): 56 s on 4 vCPUs (Intel Xeon).", "Our DFT code, r²SCAN single point, 4 runs (14 atoms): from 14 s (105 k-points, light settings) to 76 s (105 k-points, spin-polarised, light settings) on 16 vCPUs (Intel Xeon), summing to 3.5 min.", "Our DFT code, r²SCAN relaxation (14 atoms, 100 k-points, 8 steps): 56 s on 16 vCPUs (Intel Xeon).", "Our DFT code, r²SCAN single point with band energies (14 atoms, 120 k-points, bands at 172 k-points): 70 s on 16 vCPUs (Intel Xeon).", "Our DFT code, r²SCAN single point with density of states (14 atoms, 48 k-points, 384-point k-mesh for the density of states): 31 s on 16 vCPUs (Intel Xeon).", "Our DFT code, r²SCAN+SOC single point with density of states (14 atoms, 48 k-points, 384-point k-mesh for the density of states): 2.2 min on 16 vCPUs (Intel Xeon).", "Together these used 2.3 vCPU-hours."]}}